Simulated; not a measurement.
{"material": "amorphous P₂Si₂O₉ on 4H-SiC", "family": "amorphous insulators on GaN and silicon carbide", "design": {"channel": "4H-SiC", "host": "P", "guest": "Si", "share": 0.5, "nitrogen": 0}, "what": "one periodic stack of amorphous P₂Si₂O₉ and 4H-SiC(0001), with two interfaces", "formula": "C120H24O84P16Si136", "method": "Quenched from the melt with the learned potential PET-MAD, and partly relaxed in r²SCAN with the channel's inner planes held. The barriers use this stack's line-up, HSE06 edges for the channel, and dielectric-dependent PBE0 edges for the vibrating glass. The channel is two mirrored halves, whose backs are capped with hydrogen and face each other across a gap.", "check_against_measurements": {"summary": "Barriers for holes were compared with 18 photoemission values from three groups, mostly of simple oxides on GaN. A change of insulator within one group's values was 0.63 eV off, against 1.03 eV for predicting no change, but among the metal oxides alone it was hardly better than predicting no change. Barriers for electrons failed the same check (1.6 eV off, no better than no change), and oxynitrides, the interface's own dipole and the other properties are unchecked.", "properties": {"barrier for holes": {"bar": "missed, with an error in a change of 0.63 eV, where 0.5 was allowed and predicting no change gives 1.03", "least_change_taken_as_resolved": "0.65 eV"}}, "failed": {"barrier for electrons": "an error in a change of 1.63 eV, against a bar of 0.50 and 1.60 for predicting no change"}}, "known_limit": "Against 12 measured cases on GaN and SiC, ten of this method's conduction edges were within about 0.8 eV, as often high as low. MgO's was about 3 eV too low, and that of an oxide of Al and Ti 1.5 eV too high. So a change in the barrier for electrons between insulators was no better than predicting none.", "caveats": ["By our own rule, a cell is partly crystallised if its cations' strongest Bragg peak is over half a perfect crystal's. Glassy ones have 0.15 to 0.4 of it, and some lie between.", "The hybrid's gaps of these glasses can miss those of real films by about 2 eV either way. Silica's is 9.9 eV against a measured 8.9 (Afanas'ev and Stesmans, 2000), and MgO's barriers on GaN are 2.3 eV for holes and 0.1 for electrons, against a measured 1.2 and 2.8 (Supardan and colleagues, 2019)."], "against_photoemission": "This very pair wasn't compared. In the check's SiO₂ on 4H-SiC, the insulator's conduction edge over the channel's valence edge is 0.13 eV above one group's measured value, and the barrier for holes is 0.88 eV above one group's measured value. This design may miss by another amount.", "quench_ps": 13.8, "partly_crystallised": false, "strongest_bragg_peak_of_the_cations": 0.292, "barriers_ev": {"electrons": 4.547, "holes": 1.523}, "r2scan_gap_at_one_k_point_ev": 2.131, "largest_force_left_ev_angstrom": 0.095, "structure_from_learned_potential": {"lattice_angstrom": [[9.228, 5.328, 0.0], [-9.228, 5.328, 0.0], [0.0, 0.0, 45.649]], "sites_fractional": [["Si", 0.9996, 0.5031, 0.6003], ["Si", 0.1656, 0.8336, 0.5979], ["Si", 0.0065, 0.0041, 0.5995], ["Si", 0.1735, 0.3423, 0.6012], ["Si", 0.3361, 0.6733, 0.599], ["Si", 0.3327, 0.1613, 0.5997], ["Si", 0.4947, 0.497, 0.6005], ["Si", 0.6626, 0.8332, 0.5986], ["Si", 0.5022, 0.0008, 0.5996], ["Si", 0.6712, 0.337, 0.6017], ["Si", 0.8295, 0.6733, 0.6015], ["Si", 0.8364, 0.1748, 0.6028], ["C", 0.1658, 0.6673, 0.5867], ["C", 0.3347, 0.999, 0.5855], ["C", 0.1711, 0.1728, 0.5869], ["C", 0.3348, 0.5049, 0.5861], ["C", 0.5005, 0.8371, 0.5842], ["C", 0.5005, 0.3312, 0.5882], ["C", 0.6622, 0.6649, 0.5866], ["C", 0.8364, 0.0043, 0.5892], ["C", 0.669, 0.1697, 0.5873], ["C", 0.8332, 0.5059, 0.5872], ["C", 0.9984, 0.8346, 0.5859], ["C", 0.0034, 0.3364, 0.5874], ["Si", 0.1662, 0.6664, 0.5449], ["Si", 0.3339, 0.9999, 0.5445], ["Si", 0.1676, 0.1682, 0.5452], ["Si", 0.3336, 0.5009, 0.5449], ["Si", 0.4999, 0.8339, 0.5441], ["Si", 0.5003, 0.3327, 0.5456], ["Si", 0.6655, 0.6657, 0.5452], ["Si", 0.8341, 0.0016, 0.5459], ["Si", 0.6673, 0.1673, 0.5456], ["Si", 0.8331, 0.5012, 0.5456], ["Si", 0.999, 0.8329, 0.5448], ["Si", 0.0005, 0.3335, 0.5456], ["C", 0.1667, 0.5, 0.5315], ["C", 0.3333, 0.8333, 0.5315], ["C", 0.1667, 1.0, 0.5315], ["C", 0.3333, 0.3333, 0.5315], ["C", 0.5, 0.6667, 0.5315], ["C", 0.5, 0.1667, 0.5315], ["C", 0.6667, 0.5, 0.5315], ["C", 0.8333, 0.8333, 0.5315], ["C", 0.6667, 1.0, 0.5315], ["C", 0.8333, 0.3333, 0.5315], ["C", 0.0, 0.6667, 0.5315], ["C", 0.0, 0.1667, 0.5315], ["Si", 0.1667, 0.5, 0.49], ["Si", 0.3333, 0.8333, 0.49], ["Si", 0.1667, 1.0, 0.49], ["Si", 0.3333, 0.3333, 0.49], ["Si", 0.5, 0.6667, 0.49], ["Si", 0.5, 0.1667, 0.49], ["Si", 0.6667, 0.5, 0.49], ["Si", 0.8333, 0.8333, 0.49], ["Si", 0.6667, 1.0, 0.49], ["Si", 0.8333, 0.3333, 0.49], ["Si", 0.0, 0.6667, 0.49], ["Si", 0.0, 0.1667, 0.49], ["C", 0.1667, 0.6667, 0.4762], ["C", 0.3333, 0.0, 0.4762], ["C", 0.1667, 0.1667, 0.4762], ["C", 0.3333, 0.5, 0.4762], ["C", 0.5, 0.8333, 0.4762], ["C", 0.5, 0.3333, 0.4762], ["C", 0.6667, 0.6667, 0.4762], ["C", 0.8333, 0.0, 0.4762], ["C", 0.6667, 0.1667, 0.4762], ["C", 0.8333, 0.5, 0.4762], ["C", 0.0, 0.8333, 0.4762], ["C", 0.0, 0.3333, 0.4762], ["Si", 0.1667, 0.6667, 0.4348], ["Si", 0.3333, 0.0, 0.4348], ["Si", 0.1667, 0.1667, 0.4348], ["Si", 0.3333, 0.5, 0.4348], ["Si", 0.5, 0.8333, 0.4348], ["Si", 0.5, 0.3333, 0.4348], ["Si", 0.6667, 0.6667, 0.4348], ["Si", 0.8333, 0.0, 0.4348], ["Si", 0.6667, 0.1667, 0.4348], ["Si", 0.8333, 0.5, 0.4348], ["Si", 0.0, 0.8333, 0.4348], ["Si", 0.0, 0.3333, 0.4348], ["C", 1.0, 0.5, 0.4212], ["C", 0.1667, 0.8333, 0.4212], ["C", 0.0, 0.0, 0.4212], ["C", 0.1667, 0.3333, 0.4212], ["C", 0.3333, 0.6667, 0.4212], ["C", 0.3333, 0.1667, 0.4212], ["C", 0.5, 0.5, 0.4212], ["C", 0.6667, 0.8333, 0.4212], ["C", 0.5, 1.0, 0.4212], ["C", 0.6667, 0.3333, 0.4212], ["C", 0.8333, 0.6667, 0.4212], ["C", 0.8333, 0.1667, 0.4212], ["Si", 1.0, 0.5, 0.3797], ["Si", 0.1667, 0.8333, 0.3797], ["Si", 0.0, 0.0, 0.3797], ["Si", 0.1667, 0.3333, 0.3797], ["Si", 0.3333, 0.6667, 0.3797], ["Si", 0.3333, 0.1667, 0.3797], ["Si", 0.5, 0.5, 0.3797], ["Si", 0.6667, 0.8333, 0.3797], ["Si", 0.5, 1.0, 0.3797], ["Si", 0.6667, 0.3333, 0.3797], ["Si", 0.8333, 0.6667, 0.3797], ["Si", 0.8333, 0.1667, 0.3797], ["C", 0.1667, 0.6667, 0.3659], ["C", 0.3333, 0.0, 0.3659], ["C", 0.1667, 0.1667, 0.3659], ["C", 0.3333, 0.5, 0.3659], ["C", 0.5, 0.8333, 0.3659], ["C", 0.5, 0.3333, 0.3659], ["C", 0.6667, 0.6667, 0.3659], ["C", 0.8333, 0.0, 0.3659], ["C", 0.6667, 0.1667, 0.3659], ["C", 0.8333, 0.5, 0.3659], ["C", 0.0, 0.8333, 0.3659], ["C", 0.0, 0.3333, 0.3659], ["H", 0.1667, 0.6667, 0.3424], ["H", 0.3333, 0.0, 0.3424], ["H", 0.1667, 0.1667, 0.3424], ["H", 0.3333, 0.5, 0.3424], ["H", 0.5, 0.8333, 0.3424], ["H", 0.5, 0.3333, 0.3424], ["H", 0.6667, 0.6667, 0.3424], ["H", 0.8333, 0.0, 0.3424], ["H", 0.6667, 0.1667, 0.3424], ["H", 0.8333, 0.5, 0.3424], ["H", 0.0, 0.8333, 0.3424], ["H", 0.0, 0.3333, 0.3424], ["Si", 0.003, 0.5008, 0.9984], ["Si", 0.1608, 0.8424, 0.9968], ["Si", 0.9942, 0.9996, 0.0045], ["Si", 0.1664, 0.3236, 0.9995], ["Si", 0.3376, 0.666, 0.9996], ["Si", 0.3339, 0.1705, 0.0005], ["Si", 0.5027, 0.5025, 0.0034], ["Si", 0.6663, 0.8304, 0.0031], ["Si", 0.5078, 0.0036, 0.9993], ["Si", 0.6685, 0.3423, 0.9987], ["Si", 0.8423, 0.6792, 0.9983], ["Si", 0.8316, 0.1682, 0.0015], ["C", 0.1698, 0.6723, 0.0101], ["C", 0.3371, 0.0017, 0.011], ["C", 0.167, 0.1642, 0.0156], ["C", 0.3305, 0.4973, 0.0139], ["C", 0.4997, 0.8345, 0.014], ["C", 0.5018, 0.3354, 0.0142], ["C", 0.6713, 0.6677, 0.0153], ["C", 0.827, 0.0017, 0.0158], ["C", 0.667, 0.173, 0.0133], ["C", 0.8374, 0.5056, 0.0118], ["C", 0.002, 0.8364, 0.0158], ["C", 0.0023, 0.3332, 0.0126], ["Si", 0.1671, 0.6682, 0.0539], ["Si", 0.3335, 0.9997, 0.0542], ["Si", 0.1673, 0.1666, 0.056], ["Si", 0.3321, 0.4993, 0.0554], ["Si", 0.4994, 0.8336, 0.0555], ["Si", 0.5006, 0.3335, 0.0555], ["Si", 0.6684, 0.667, 0.056], ["Si", 0.8318, 0.0002, 0.0564], ["Si", 0.6664, 0.168, 0.0552], ["Si", 0.8342, 0.5013, 0.0543], ["Si", 0.0005, 0.8331, 0.0559], ["Si", 0.0007, 0.3335, 0.0548], ["C", 0.1667, 0.5, 0.0688], ["C", 0.3333, 0.8333, 0.0688], ["C", 0.1667, 1.0, 0.0688], ["C", 0.3333, 0.3333, 0.0688], ["C", 0.5, 0.6667, 0.0688], ["C", 0.5, 0.1667, 0.0688], ["C", 0.6667, 0.5, 0.0688], ["C", 0.8333, 0.8333, 0.0688], ["C", 0.6667, 1.0, 0.0688], ["C", 0.8333, 0.3333, 0.0688], ["C", 0.0, 0.6667, 0.0688], ["C", 0.0, 0.1667, 0.0688], ["Si", 0.1667, 0.5, 0.1103], ["Si", 0.3333, 0.8333, 0.1103], ["Si", 0.1667, 1.0, 0.1103], ["Si", 0.3333, 0.3333, 0.1103], ["Si", 0.5, 0.6667, 0.1103], ["Si", 0.5, 0.1667, 0.1103], ["Si", 0.6667, 0.5, 0.1103], ["Si", 0.8333, 0.8333, 0.1103], ["Si", 0.6667, 1.0, 0.1103], ["Si", 0.8333, 0.3333, 0.1103], ["Si", 0.0, 0.6667, 0.1103], ["Si", 0.0, 0.1667, 0.1103], ["C", 0.1667, 0.6667, 0.1241], ["C", 0.3333, 0.0, 0.1241], ["C", 0.1667, 0.1667, 0.1241], ["C", 0.3333, 0.5, 0.1241], ["C", 0.5, 0.8333, 0.1241], ["C", 0.5, 0.3333, 0.1241], ["C", 0.6667, 0.6667, 0.1241], ["C", 0.8333, 0.0, 0.1241], ["C", 0.6667, 0.1667, 0.1241], ["C", 0.8333, 0.5, 0.1241], ["C", 0.0, 0.8333, 0.1241], ["C", 0.0, 0.3333, 0.1241], ["Si", 0.1667, 0.6667, 0.1655], ["Si", 0.3333, 0.0, 0.1655], ["Si", 0.1667, 0.1667, 0.1655], ["Si", 0.3333, 0.5, 0.1655], ["Si", 0.5, 0.8333, 0.1655], ["Si", 0.5, 0.3333, 0.1655], ["Si", 0.6667, 0.6667, 0.1655], ["Si", 0.8333, 0.0, 0.1655], ["Si", 0.6667, 0.1667, 0.1655], ["Si", 0.8333, 0.5, 0.1655], ["Si", 0.0, 0.8333, 0.1655], ["Si", 0.0, 0.3333, 0.1655], ["C", 1.0, 0.5, 0.1791], ["C", 0.1667, 0.8333, 0.1791], ["C", 0.0, 0.0, 0.1791], ["C", 0.1667, 0.3333, 0.1791], ["C", 0.3333, 0.6667, 0.1791], ["C", 0.3333, 0.1667, 0.1791], ["C", 0.5, 0.5, 0.1791], ["C", 0.6667, 0.8333, 0.1791], ["C", 0.5, 1.0, 0.1791], ["C", 0.6667, 0.3333, 0.1791], ["C", 0.8333, 0.6667, 0.1791], ["C", 0.8333, 0.1667, 0.1791], ["Si", 1.0, 0.5, 0.2206], ["Si", 0.1667, 0.8333, 0.2206], ["Si", 0.0, 0.0, 0.2206], ["Si", 0.1667, 0.3333, 0.2206], ["Si", 0.3333, 0.6667, 0.2206], ["Si", 0.3333, 0.1667, 0.2206], ["Si", 0.5, 0.5, 0.2206], ["Si", 0.6667, 0.8333, 0.2206], ["Si", 0.5, 1.0, 0.2206], ["Si", 0.6667, 0.3333, 0.2206], ["Si", 0.8333, 0.6667, 0.2206], ["Si", 0.8333, 0.1667, 0.2206], ["C", 0.1667, 0.6667, 0.2344], ["C", 0.3333, 0.0, 0.2344], ["C", 0.1667, 0.1667, 0.2344], ["C", 0.3333, 0.5, 0.2344], ["C", 0.5, 0.8333, 0.2344], ["C", 0.5, 0.3333, 0.2344], ["C", 0.6667, 0.6667, 0.2344], ["C", 0.8333, 0.0, 0.2344], ["C", 0.6667, 0.1667, 0.2344], ["C", 0.8333, 0.5, 0.2344], ["C", 0.0, 0.8333, 0.2344], ["C", 0.0, 0.3333, 0.2344], ["H", 0.1667, 0.6667, 0.2579], ["H", 0.3333, 0.0, 0.2579], ["H", 0.1667, 0.1667, 0.2579], ["H", 0.3333, 0.5, 0.2579], ["H", 0.5, 0.8333, 0.2579], ["H", 0.5, 0.3333, 0.2579], ["H", 0.6667, 0.6667, 0.2579], ["H", 0.8333, 0.0, 0.2579], ["H", 0.6667, 0.1667, 0.2579], ["H", 0.8333, 0.5, 0.2579], ["H", 0.0, 0.8333, 0.2579], ["H", 0.0, 0.3333, 0.2579], ["O", 0.2179, 0.8932, 0.7691], ["O", 0.5899, 0.3829, 0.9061], ["Si", 0.5201, 0.6681, 0.6918], ["O", 0.4448, 0.2675, 0.8613], ["Si", 0.9974, 0.8943, 0.9475], ["O", 0.5151, 0.8131, 0.682], ["O", 0.5686, 0.9647, 0.8301], ["P", 0.6034, 0.7376, 0.7554], ["O", 0.8149, 0.6946, 0.6366], ["O", 0.0011, 0.917, 0.7882], ["O", 0.8893, 0.8674, 0.919], ["O", 0.5151, 0.6692, 0.7268], ["O", 0.5521, 0.6544, 0.9222], ["O", 0.0697, 0.6388, 0.7038], ["Si", 0.3776, 0.2007, 0.8289], ["O", 0.4615, 0.1285, 0.8132], ["O", 0.6789, 0.1192, 0.7237], ["O", 0.1494, 0.9572, 0.6802], ["O", 0.3198, 0.329, 0.9209], ["P", 0.6174, 0.0236, 0.7485], ["P", 0.0029, 0.471, 0.706], ["O", 0.0764, 0.7302, 0.8231], ["O", 0.3744, 0.6871, 0.8987], ["O", 0.14, 0.6181, 0.919], ["Si", 0.3152, 0.6275, 0.7894], ["O", 0.6771, 0.8124, 0.882], ["P", 0.2356, 0.219, 0.9423], ["O", 0.6735, 0.1961, 0.9231], ["O", 0.9552, 0.4163, 0.7966], ["Si", 0.0755, 0.8006, 0.704], ["O", 0.9936, 0.3396, 0.9182], ["O", 0.1344, 0.8688, 0.9623], ["O", 0.7145, 0.703, 0.763], ["O", 0.376, 0.6603, 0.9633], ["Si", 0.0783, 0.0547, 0.8093], ["O", 0.0104, 0.492, 0.9631], ["P", 0.0069, 0.4755, 0.9283], ["O", 0.478, 0.7108, 0.8486], ["O", 0.3918, 0.1271, 0.7425], ["Si", 0.0395, 0.821, 0.7665], ["O", 0.8434, 0.9039, 0.6721], ["O", 0.8418, 0.2086, 0.6384], ["O", 0.6429, 0.7991, 0.9672], ["Si", 0.0116, 0.5278, 0.769], ["O", 0.1307, 0.0649, 0.9315], ["P", 0.0589, 0.6467, 0.8496], ["O", 0.0121, 0.8433, 0.7325], ["O", 0.2132, 0.0691, 0.8279], ["Si", 0.8448, 0.3554, 0.6516], ["O", 0.6713, 0.9091, 0.7518], ["O", 0.6537, 0.6454, 0.6807], ["O", 0.1708, 0.5891, 0.8571], ["P", 0.334, 0.4016, 0.6587], ["O", 0.046, 0.0074, 0.6349], ["O", 0.7242, 0.2488, 0.8282], ["O", 0.8658, 0.7174, 0.9638], ["Si", 0.4986, 0.8359, 0.6479], ["O", 0.8632, 0.4823, 0.9211], ["O", 0.9633, 0.648, 0.7712], ["P", 0.3272, 0.9703, 0.743], ["O", 0.6624, 0.3543, 0.9629], ["O", 0.0932, 0.7333, 0.8791], ["Si", 0.696, 0.3626, 0.9278], ["O", 0.6964, 0.3439, 0.6374], ["O", 0.1004, 0.4183, 0.698], ["O", 0.2675, 0.4735, 0.8059], ["O", 0.6332, 0.8257, 0.6334], ["O", 0.8995, 0.0791, 0.883], ["P", 0.5576, 0.4229, 0.8735], ["O", 0.3944, 0.3342, 0.8087], ["P", 0.6881, 0.0889, 0.9431], ["O", 0.254, 0.8766, 0.7157], ["O", 0.9437, 0.4365, 0.7386], ["O", 0.6568, 0.1012, 0.7794], ["O", 0.3581, 0.8546, 0.8645], ["O", 0.5464, 0.0096, 0.9624], ["O", 0.1612, 0.8484, 0.6342], ["O", 0.9602, 0.2743, 0.8459], ["P", 0.4335, 0.8207, 0.8397], ["O", 0.3355, 0.4035, 0.7585], ["P", 0.5165, 0.6582, 0.9531], ["O", 0.5021, 0.9819, 0.6358], ["P", 0.1689, 0.987, 0.6483], ["O", 0.1626, 0.2872, 0.9645], ["O", 0.9578, 0.048, 0.8325], ["Si", 0.8936, 0.3613, 0.829], ["O", 0.7114, 0.9857, 0.9245], ["O", 0.8154, 0.1647, 0.965], ["O", 0.3494, 0.6993, 0.6344], ["O", 0.8578, 0.3933, 0.6862], ["P", 0.0076, 0.1673, 0.8576], ["P", 0.8121, 0.7549, 0.6693], ["O", 0.6886, 0.5017, 0.8562], ["O", 0.1882, 0.6042, 0.7675], ["Si", 0.2333, 0.6943, 0.8868], ["Si", 0.6005, 0.1113, 0.8118], ["O", 0.4468, 0.9211, 0.7503], ["O", 0.9851, 0.4935, 0.6358], ["O", 0.4759, 0.508, 0.8776], ["O", 0.3114, 0.1168, 0.6357], ["O", 0.1381, 0.2092, 0.7913], ["O", 0.3142, 0.2789, 0.6759], ["O", 0.3379, 0.7572, 0.8122], ["O", 0.3729, 0.5378, 0.6776], ["O", 0.4807, 0.6967, 0.7782], ["Si", 0.8035, 0.9318, 0.9016], ["Si", 0.5091, 0.6744, 0.8844], ["O", 0.336, 0.1918, 0.9653], ["O", 0.9587, 0.9885, 0.9704], ["O", 0.5099, 0.5228, 0.9674], ["O", 0.161, 0.2395, 0.8649], ["O", 0.2003, 0.3659, 0.6372], ["P", 0.2875, 0.3547, 0.7882], ["O", 0.4683, 0.4699, 0.6359], ["O", 0.9172, 0.4947, 0.8499], ["O", 0.9165, 0.7155, 0.6843]]}, "structure_after_r2scan": {"lattice_angstrom": [[9.228, 5.328, 0.0], [-9.228, 5.328, 0.0], [0.0, 0.0, 45.649]], "sites_fractional": [["Si", 0.9982, 0.5011, 0.6003], ["Si", 0.1648, 0.8323, 0.5981], ["Si", 0.0055, 0.0024, 0.5996], ["Si", 0.1714, 0.3407, 0.6009], ["Si", 0.3353, 0.6715, 0.599], ["Si", 0.3318, 0.1597, 0.5999], ["Si", 0.4928, 0.4943, 0.6006], ["Si", 0.662, 0.8316, 0.5987], ["Si", 0.5015, 0.999, 0.5996], ["Si", 0.6702, 0.3353, 0.6014], ["Si", 0.8288, 0.6713, 0.6012], ["Si", 0.8349, 0.1726, 0.6024], ["C", 0.1649, 0.666, 0.5868], ["C", 0.3342, 0.9977, 0.5856], ["C", 0.1701, 0.1715, 0.5869], ["C", 0.3338, 0.5034, 0.586], ["C", 0.5001, 0.8355, 0.5841], ["C", 0.4998, 0.3298, 0.5881], ["C", 0.6611, 0.6631, 0.5867], ["C", 0.8356, 0.0026, 0.589], ["C", 0.6675, 0.1678, 0.587], ["C", 0.8326, 0.5047, 0.587], ["C", 0.9977, 0.8332, 0.5858], ["C", 0.0021, 0.3349, 0.5871], ["Si", 0.166, 0.6662, 0.5451], ["Si", 0.334, 0.9997, 0.5447], ["Si", 0.1675, 0.168, 0.5453], ["Si", 0.3336, 0.5008, 0.545], ["Si", 0.4998, 0.8336, 0.5442], ["Si", 0.5002, 0.3323, 0.5457], ["Si", 0.665, 0.6652, 0.5453], ["Si", 0.834, 0.0012, 0.5459], ["Si", 0.6669, 0.1668, 0.5456], ["Si", 0.833, 0.5011, 0.5456], ["Si", 0.9989, 0.8326, 0.5449], ["Si", 0.0004, 0.3333, 0.5457], ["C", 0.1667, 0.5, 0.5315], ["C", 0.3333, 0.8333, 0.5315], ["C", 0.1667, 1.0, 0.5315], ["C", 0.3333, 0.3333, 0.5315], ["C", 0.5, 0.6667, 0.5315], ["C", 0.5, 0.1667, 0.5315], ["C", 0.6667, 0.5, 0.5315], ["C", 0.8333, 0.8333, 0.5315], ["C", 0.6667, 1.0, 0.5315], ["C", 0.8333, 0.3333, 0.5315], ["C", 0.0, 0.6667, 0.5315], ["C", 0.0, 0.1667, 0.5315], ["Si", 0.1667, 0.5, 0.49], ["Si", 0.3333, 0.8333, 0.49], ["Si", 0.1667, 1.0, 0.49], ["Si", 0.3333, 0.3333, 0.49], ["Si", 0.5, 0.6667, 0.49], ["Si", 0.5, 0.1667, 0.49], ["Si", 0.6667, 0.5, 0.49], ["Si", 0.8333, 0.8333, 0.49], ["Si", 0.6667, 1.0, 0.49], ["Si", 0.8333, 0.3333, 0.49], ["Si", 0.0, 0.6667, 0.49], ["Si", 0.0, 0.1667, 0.49], ["C", 0.1667, 0.6667, 0.4762], ["C", 0.3333, 0.0, 0.4762], ["C", 0.1667, 0.1667, 0.4762], ["C", 0.3333, 0.5, 0.4762], ["C", 0.5, 0.8333, 0.4762], ["C", 0.5, 0.3333, 0.4762], ["C", 0.6667, 0.6667, 0.4762], ["C", 0.8333, 0.0, 0.4762], ["C", 0.6667, 0.1667, 0.4762], ["C", 0.8333, 0.5, 0.4762], ["C", 0.0, 0.8333, 0.4762], ["C", 0.0, 0.3333, 0.4762], ["Si", 0.1667, 0.6667, 0.4348], ["Si", 0.3333, 0.0, 0.4348], ["Si", 0.1667, 0.1667, 0.4348], ["Si", 0.3333, 0.5, 0.4348], ["Si", 0.5, 0.8333, 0.4348], ["Si", 0.5, 0.3333, 0.4348], ["Si", 0.6667, 0.6667, 0.4348], ["Si", 0.8333, 0.0, 0.4348], ["Si", 0.6667, 0.1667, 0.4348], ["Si", 0.8333, 0.5, 0.4348], ["Si", 0.0, 0.8333, 0.4348], ["Si", 0.0, 0.3333, 0.4348], ["C", 1.0, 0.5, 0.4212], ["C", 0.1667, 0.8333, 0.4212], ["C", 0.0, 0.0, 0.4212], ["C", 0.1667, 0.3333, 0.4212], ["C", 0.3333, 0.6667, 0.4212], ["C", 0.3333, 0.1667, 0.4212], ["C", 0.5, 0.5, 0.4212], ["C", 0.6667, 0.8333, 0.4212], ["C", 0.5, 1.0, 0.4212], ["C", 0.6667, 0.3333, 0.4212], ["C", 0.8333, 0.6667, 0.4212], ["C", 0.8333, 0.1667, 0.4212], ["Si", 1.0, 0.5, 0.3797], ["Si", 0.1667, 0.8333, 0.3797], ["Si", 0.0, 0.0, 0.3797], ["Si", 0.1667, 0.3333, 0.3797], ["Si", 0.3333, 0.6667, 0.3797], ["Si", 0.3333, 0.1667, 0.3797], ["Si", 0.5, 0.5, 0.3797], ["Si", 0.6667, 0.8333, 0.3797], ["Si", 0.5, 1.0, 0.3797], ["Si", 0.6667, 0.3333, 0.3797], ["Si", 0.8333, 0.6667, 0.3797], ["Si", 0.8333, 0.1667, 0.3797], ["C", 0.1667, 0.6667, 0.3659], ["C", 0.3333, 0.0, 0.3659], ["C", 0.1667, 0.1667, 0.3659], ["C", 0.3333, 0.5, 0.3659], ["C", 0.5, 0.8333, 0.3659], ["C", 0.5, 0.3333, 0.3659], ["C", 0.6667, 0.6667, 0.3659], ["C", 0.8333, 0.0, 0.3659], ["C", 0.6667, 0.1667, 0.3659], ["C", 0.8333, 0.5, 0.3659], ["C", 0.0, 0.8333, 0.3659], ["C", 0.0, 0.3333, 0.3659], ["H", 0.1667, 0.6667, 0.3424], ["H", 0.3333, 0.0, 0.3424], ["H", 0.1667, 0.1667, 0.3424], ["H", 0.3333, 0.5, 0.3424], ["H", 0.5, 0.8333, 0.3424], ["H", 0.5, 0.3333, 0.3424], ["H", 0.6667, 0.6667, 0.3424], ["H", 0.8333, 0.0, 0.3424], ["H", 0.6667, 0.1667, 0.3424], ["H", 0.8333, 0.5, 0.3424], ["H", 0.0, 0.8333, 0.3424], ["H", 0.0, 0.3333, 0.3424], ["Si", 0.0022, 0.4992, 0.9982], ["Si", 0.1599, 0.8402, 0.9967], ["Si", 0.9935, 0.9977, 0.0041], ["Si", 0.1654, 0.3218, 0.9993], ["Si", 0.3366, 0.6641, 0.9995], ["Si", 0.3329, 0.1683, 0.0003], ["Si", 0.5018, 0.5002, 0.0033], ["Si", 0.6657, 0.8282, 0.0029], ["Si", 0.507, 0.0012, 0.9992], ["Si", 0.6675, 0.3391, 0.9986], ["Si", 0.8412, 0.6762, 0.9984], ["Si", 0.831, 0.166, 0.0013], ["C", 0.1689, 0.6704, 0.0101], ["C", 0.3365, 1.0, 0.0109], ["C", 0.1661, 0.1624, 0.0155], ["C", 0.3297, 0.4955, 0.0139], ["C", 0.4991, 0.8327, 0.014], ["C", 0.5012, 0.3333, 0.014], ["C", 0.6706, 0.6657, 0.0154], ["C", 0.8268, 0.0002, 0.0156], ["C", 0.6665, 0.1707, 0.0133], ["C", 0.8366, 0.503, 0.0118], ["C", 0.0013, 0.8348, 0.0158], ["C", 0.0015, 0.3318, 0.0124], ["Si", 0.1671, 0.668, 0.0538], ["Si", 0.3335, 0.9993, 0.0541], ["Si", 0.167, 0.1661, 0.0558], ["Si", 0.3317, 0.4987, 0.0552], ["Si", 0.4993, 0.8333, 0.0553], ["Si", 0.5005, 0.3332, 0.0553], ["Si", 0.6685, 0.6666, 0.0558], ["Si", 0.8316, 0.9999, 0.0562], ["Si", 0.6663, 0.1676, 0.055], ["Si", 0.8339, 0.5009, 0.0541], ["Si", 0.0004, 0.8329, 0.0558], ["Si", 0.0004, 0.333, 0.0546], ["C", 0.1667, 0.5, 0.0688], ["C", 0.3333, 0.8333, 0.0688], ["C", 0.1667, 1.0, 0.0688], ["C", 0.3333, 0.3333, 0.0688], ["C", 0.5, 0.6667, 0.0688], ["C", 0.5, 0.1667, 0.0688], ["C", 0.6667, 0.5, 0.0688], ["C", 0.8333, 0.8333, 0.0688], ["C", 0.6667, 1.0, 0.0688], ["C", 0.8333, 0.3333, 0.0688], ["C", 0.0, 0.6667, 0.0688], ["C", 0.0, 0.1667, 0.0688], ["Si", 0.1667, 0.5, 0.1103], ["Si", 0.3333, 0.8333, 0.1103], ["Si", 0.1667, 1.0, 0.1103], ["Si", 0.3333, 0.3333, 0.1103], ["Si", 0.5, 0.6667, 0.1103], ["Si", 0.5, 0.1667, 0.1103], ["Si", 0.6667, 0.5, 0.1103], ["Si", 0.8333, 0.8333, 0.1103], ["Si", 0.6667, 1.0, 0.1103], ["Si", 0.8333, 0.3333, 0.1103], ["Si", 0.0, 0.6667, 0.1103], ["Si", 0.0, 0.1667, 0.1103], ["C", 0.1667, 0.6667, 0.1241], ["C", 0.3333, 0.0, 0.1241], ["C", 0.1667, 0.1667, 0.1241], ["C", 0.3333, 0.5, 0.1241], ["C", 0.5, 0.8333, 0.1241], ["C", 0.5, 0.3333, 0.1241], ["C", 0.6667, 0.6667, 0.1241], ["C", 0.8333, 0.0, 0.1241], ["C", 0.6667, 0.1667, 0.1241], ["C", 0.8333, 0.5, 0.1241], ["C", 0.0, 0.8333, 0.1241], ["C", 0.0, 0.3333, 0.1241], ["Si", 0.1667, 0.6667, 0.1655], ["Si", 0.3333, 0.0, 0.1655], ["Si", 0.1667, 0.1667, 0.1655], ["Si", 0.3333, 0.5, 0.1655], ["Si", 0.5, 0.8333, 0.1655], ["Si", 0.5, 0.3333, 0.1655], ["Si", 0.6667, 0.6667, 0.1655], ["Si", 0.8333, 0.0, 0.1655], ["Si", 0.6667, 0.1667, 0.1655], ["Si", 0.8333, 0.5, 0.1655], ["Si", 0.0, 0.8333, 0.1655], ["Si", 0.0, 0.3333, 0.1655], ["C", 1.0, 0.5, 0.1791], ["C", 0.1667, 0.8333, 0.1791], ["C", 0.0, 0.0, 0.1791], ["C", 0.1667, 0.3333, 0.1791], ["C", 0.3333, 0.6667, 0.1791], ["C", 0.3333, 0.1667, 0.1791], ["C", 0.5, 0.5, 0.1791], ["C", 0.6667, 0.8333, 0.1791], ["C", 0.5, 1.0, 0.1791], ["C", 0.6667, 0.3333, 0.1791], ["C", 0.8333, 0.6667, 0.1791], ["C", 0.8333, 0.1667, 0.1791], ["Si", 1.0, 0.5, 0.2206], ["Si", 0.1667, 0.8333, 0.2206], ["Si", 0.0, 0.0, 0.2206], ["Si", 0.1667, 0.3333, 0.2206], ["Si", 0.3333, 0.6667, 0.2206], ["Si", 0.3333, 0.1667, 0.2206], ["Si", 0.5, 0.5, 0.2206], ["Si", 0.6667, 0.8333, 0.2206], ["Si", 0.5, 1.0, 0.2206], ["Si", 0.6667, 0.3333, 0.2206], ["Si", 0.8333, 0.6667, 0.2206], ["Si", 0.8333, 0.1667, 0.2206], ["C", 0.1667, 0.6667, 0.2344], ["C", 0.3333, 0.0, 0.2344], ["C", 0.1667, 0.1667, 0.2344], ["C", 0.3333, 0.5, 0.2344], ["C", 0.5, 0.8333, 0.2344], ["C", 0.5, 0.3333, 0.2344], ["C", 0.6667, 0.6667, 0.2344], ["C", 0.8333, 0.0, 0.2344], ["C", 0.6667, 0.1667, 0.2344], ["C", 0.8333, 0.5, 0.2344], ["C", 0.0, 0.8333, 0.2344], ["C", 0.0, 0.3333, 0.2344], ["H", 0.1667, 0.6667, 0.2579], ["H", 0.3333, 0.0, 0.2579], ["H", 0.1667, 0.1667, 0.2579], ["H", 0.3333, 0.5, 0.2579], ["H", 0.5, 0.8333, 0.2579], ["H", 0.5, 0.3333, 0.2579], ["H", 0.6667, 0.6667, 0.2579], ["H", 0.8333, 0.0, 0.2579], ["H", 0.6667, 0.1667, 0.2579], ["H", 0.8333, 0.5, 0.2579], ["H", 0.0, 0.8333, 0.2579], ["H", 0.0, 0.3333, 0.2579], ["O", 0.2113, 0.8759, 0.7689], ["O", 0.5855, 0.3706, 0.9059], ["Si", 0.518, 0.6629, 0.6918], ["O", 0.4378, 0.2543, 0.8616], ["Si", 0.9944, 0.8881, 0.9474], ["O", 0.5131, 0.8081, 0.6822], ["O", 0.5647, 0.9481, 0.8293], ["P", 0.5991, 0.7232, 0.7557], ["O", 0.8141, 0.6927, 0.6363], ["O", 0.9937, 0.8986, 0.7888], ["O", 0.8872, 0.8595, 0.9187], ["O", 0.5135, 0.6589, 0.7266], ["O", 0.5475, 0.6502, 0.9223], ["O", 0.0628, 0.6283, 0.7038], ["Si", 0.3695, 0.1835, 0.8295], ["O", 0.453, 0.1095, 0.8143], ["O", 0.6735, 0.1012, 0.7236], ["O", 0.1463, 0.9527, 0.6804], ["O", 0.318, 0.3244, 0.9208], ["P", 0.6108, 0.0078, 0.7487], ["P", 0.9984, 0.461, 0.7055], ["O", 0.0712, 0.7106, 0.8213], ["O", 0.3667, 0.671, 0.8978], ["O", 0.136, 0.6126, 0.918], ["Si", 0.3087, 0.609, 0.7892], ["O", 0.6724, 0.8024, 0.8819], ["P", 0.2328, 0.2147, 0.9422], ["O", 0.672, 0.188, 0.9225], ["O", 0.947, 0.3985, 0.7959], ["Si", 0.0713, 0.7916, 0.7043], ["O", 0.9936, 0.3349, 0.9191], ["O", 0.1325, 0.865, 0.9622], ["O", 0.7098, 0.6875, 0.7629], ["O", 0.3742, 0.6576, 0.9632], ["Si", 0.0705, 0.0368, 0.8098], ["O", 0.0122, 0.4944, 0.9629], ["P", 0.0051, 0.4711, 0.9283], ["O", 0.4753, 0.6962, 0.8481], ["O", 0.3905, 0.1122, 0.7436], ["Si", 0.0326, 0.8048, 0.7666], ["O", 0.8428, 0.8995, 0.6724], ["O", 0.8392, 0.205, 0.6379], ["O", 0.6411, 0.7943, 0.9672], ["Si", 0.006, 0.5116, 0.7686], ["O", 0.1268, 0.061, 0.9315], ["P", 0.0532, 0.6306, 0.8483], ["O", 0.007, 0.8328, 0.7327], ["O", 0.2051, 0.0516, 0.8286], ["Si", 0.8417, 0.3507, 0.6515], ["O", 0.6653, 0.8944, 0.753], ["O", 0.6512, 0.6412, 0.6798], ["O", 0.1645, 0.5732, 0.8561], ["P", 0.3258, 0.3962, 0.6586], ["O", 0.0446, 0.0048, 0.635], ["O", 0.7179, 0.2319, 0.8285], ["O", 0.8653, 0.7124, 0.9637], ["Si", 0.4982, 0.8336, 0.6482], ["O", 0.8602, 0.4746, 0.9209], ["O", 0.9567, 0.6311, 0.7699], ["P", 0.3224, 0.9552, 0.7434], ["O", 0.6612, 0.347, 0.9627], ["O", 0.0882, 0.721, 0.8771], ["Si", 0.6931, 0.3536, 0.9276], ["O", 0.6949, 0.3412, 0.637], ["O", 0.0955, 0.4106, 0.6958], ["O", 0.2603, 0.4553, 0.8058], ["O", 0.6325, 0.824, 0.6335], ["O", 0.8926, 0.0698, 0.883], ["P", 0.553, 0.4098, 0.8734], ["O", 0.3861, 0.3145, 0.8085], ["P", 0.6861, 0.0817, 0.943], ["O", 0.2497, 0.8672, 0.7153], ["O", 0.9416, 0.4212, 0.7379], ["O", 0.6467, 0.0876, 0.7792], ["O", 0.3543, 0.8401, 0.8636], ["O", 0.5451, 0.0046, 0.9623], ["O", 0.1603, 0.8471, 0.6343], ["O", 0.9569, 0.2608, 0.845], ["P", 0.4297, 0.8048, 0.839], ["O", 0.3255, 0.3834, 0.7584], ["P", 0.5139, 0.6544, 0.9531], ["O", 0.5021, 0.9793, 0.6357], ["P", 0.1673, 0.9851, 0.6486], ["O", 0.1601, 0.2829, 0.9644], ["O", 0.9505, 0.032, 0.833], ["Si", 0.887, 0.3457, 0.8286], ["O", 0.707, 0.9765, 0.9245], ["O", 0.8138, 0.1598, 0.9647], ["O", 0.35, 0.6975, 0.6343], ["O", 0.8519, 0.3849, 0.686], ["P", 0.0022, 0.154, 0.8575], ["P", 0.8109, 0.7507, 0.6692], ["O", 0.6824, 0.4862, 0.8555], ["O", 0.1824, 0.5868, 0.7673], ["Si", 0.2281, 0.6815, 0.8854], ["Si", 0.5936, 0.0959, 0.812], ["O", 0.4399, 0.9027, 0.7498], ["O", 0.9817, 0.4894, 0.6358], ["O", 0.4743, 0.4972, 0.8778], ["O", 0.3096, 0.1145, 0.6359], ["O", 0.13, 0.1902, 0.7915], ["O", 0.2983, 0.2701, 0.6755], ["O", 0.3329, 0.7403, 0.8118], ["O", 0.3708, 0.5335, 0.6774], ["O", 0.4737, 0.6776, 0.7779], ["Si", 0.799, 0.922, 0.9014], ["Si", 0.5046, 0.6624, 0.8841], ["O", 0.333, 0.1873, 0.9651], ["O", 0.9544, 0.9817, 0.9702], ["O", 0.5081, 0.5192, 0.9673], ["O", 0.1547, 0.224, 0.8652], ["O", 0.1951, 0.3656, 0.6369], ["P", 0.279, 0.3357, 0.7882], ["O", 0.4603, 0.4593, 0.6358], ["O", 0.9106, 0.4797, 0.8493], ["O", 0.9145, 0.7096, 0.6839]]}, "definitions": "The barrier for holes is the channel's valence edge less the insulator's, and that for electrons is the insulator's conduction edge less the channel's. By our own rule, the glass's valence edge passes over one filled level for every 20 anions, which in oxides usually puts it 0.2 to 0.7 eV under the highest, and with nitrogen can put it further. Its conduction edge passes over up to as many empty levels that are spread over fewer than ten atoms.", "run_times": ["r²SCAN and HSE06 on the channel's crystal (8 atoms): 8 s on 16 vCPUs (Intel Xeon).", "melt, quench and vibrations of the glass with PET-MAD, 6 runs (117 atoms): 1,514 to 3,008 s each on 4 vCPUs (AMD EPYC, Intel Xeon).", "r²SCAN relaxation of the glass in the DFT code, 6 runs (117 atoms): 183 to 1,057 s each on 16 vCPUs (AMD EPYC).", "levels of the glass in the DFT code, once with HSE06 and twice with dielectric-dependent PBE0, 6 runs (117 atoms): 254 to 480 s each on 16 vCPUs (AMD EPYC).", "melt and quench of the insulator on the channel with PET-MAD, 10 runs (284 atoms): 768 to 2,045 s each on 16 vCPUs (AMD EPYC, Intel Xeon).", "r²SCAN relaxation of the stack in the DFT code, 10 runs (380 atoms): 212 to 652 s each on 16 vCPUs (AMD EPYC, Intel Xeon)."]}